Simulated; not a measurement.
{"formula": "Zn2Ge3O8", "space_group": "P4_332", "property": "surface energy and band edges", "of": {"face": "(1 0 0)", "termination": "half a plane of Zn, with Ge3O8 at 1.01 Å, 2 Zn at 2.03 Å, Ge3O8 at 3.06 Å, 2 Zn at 4.09 Å, Ge3O8 at 5.11 Å, 2 Zn at 6.14 Å and Ge3O8 at 7.17 Å beneath it as cut"}, "method": {"name": "r²SCAN on a slab, with HSE06 for the band edges that are marked so", "program": "dft", "known_error": "In our tests on ten faces, ionisation energies were on average 0.4 eV off in HSE06 and 0.8 in r²SCAN, and up to 1.1 and 1.7 too low (MgO), and seven faces' affinities 0.3 and 0.4 eV off on average, and up to 0.9 and 1.2; the surface energy is untested."}, "notes": ["The band edges are the crystal's own, and leave out the face's states in the gap.", "The cut leaves half of one plane on each side, and a face that ends in a whole plane can have very different values.", "The cut breaks 8.9 Ge–O (1.82 to 1.98 Å) and 5.9 Zn–O (1.94 to 2.00 Å) bonds per nm², for the two new faces together.", "The slab is bare and stoichiometric. A learned potential (PET-OMat) chose its cut and starting positions, from which r²SCAN relaxed it, with its middle held. A reconstruction may have been missed.", "The remaining notes are on the crystal's structure and ground state.", "The gap in r²SCAN is typically 20 to 30% too narrow, by our tests."], "values": {"surface_energy_J_per_m2": 1.16, "ionisation_energy_eV": 7.54, "electron_affinity_eV": 4.19, "ionisation_energy_hse06_eV": 8.37, "electron_affinity_hse06_eV": 3.78, "gap_at_face_eV": 2.65, "filled_surface_states_above_valence_top_eV": 0.7, "tensile_surface_stress_averaged_over_directions_N_per_m": 0.2, "outer_atoms_move_out_from_slab_middle_A": {"Zn": -0.66}}, "structure": {"cell": {"a": 8.217}, "sites": [["Zn", "8c", 0.0026, 0.0026, 0.0026], ["Ge", "12d", 0.125, 0.3714, 0.8786], ["O", "8c", 0.3877, 0.3877, 0.3877], ["O", "24e", 0.0986, 0.1394, 0.3959]], "relaxed_in": "r²SCAN", "starting_structure": "a calculated one from the Materials Project", "slab": {"atoms": 156, "thickness_A": 24.6, "surface_cell": {"a": 8.22, "b": 8.22, "gamma": 90.0}}}, "ground_state": {"method": "r²SCAN", "program": "dft", "energy_above_hull_meV_per_atom": 5, "magnetic_order": "none"}, "notes_on_the_results": {"notes": ["Relaxing forms new Zn–O bonds of 1.94 Å in place of severed ones.", "Another cut of this face gives 1.2 J/m²."]}, "run_times": {"this_property": ["The learned potential PET-OMat, first guess at the structure, which DFT may not use (52 atoms): 8 s on 4 vCPUs (Intel Xeon).", "The learned potential PET-OMat, screening and relaxations of candidate slabs, 5 runs: from 8 s (at most 128 atoms) to 4.8 min (at most 128 atoms, 1 face) on 16 vCPUs, summing to 16 min.", "r²SCAN relaxation in a fixed cell, 12 runs (cell with vacuum): from 44 s (104 atoms, 4 k-points, 6 steps) to 3.3 min (156 atoms, 4 k-points, 6 steps) on 16 vCPUs, summing to 20 min.", "r²SCAN single point, 18 runs (cell with vacuum): from 26 s (104 atoms, 4 k-points) to 5.4 min (260 atoms, 6 k-points) on 16 vCPUs (AMD EPYC), summing to 27 min.", "r²SCAN single point, 3 runs (52 atoms): from 26 s (3×3×3 k-mesh) to 73 s (42 k-points) on 4 vCPUs (AMD EPYC), summing to 2.6 min.", "r²SCAN single point with band energies, 6 runs (cell with vacuum): from 2.6 min (156 atoms, 6 k-points, bands at 14 k-points) to 12 min (260 atoms, 6 k-points, bands at 10 k-points) on 16 vCPUs (AMD EPYC), summing to 37 min.", "r²SCAN single point with band energies (52 atoms, 3×3×3 k-mesh, bands at 1 k-point): 26 s on 4 vCPUs (AMD EPYC).", "HSE06 single point with band energies (52 atoms, 3×3×3 k-mesh, bands at 1 k-point): 52 s on 32 vCPUs (AMD EPYC).", "HSE06 single point, 6 runs (cell with vacuum): from 20 min (104 atoms, 4 k-points) to 8.4 h (156 atoms, 2 k-points) on 32 vCPUs, summing to 13 h.", "Together these used 454 vCPU-hours.", "These runs were for 6 cuts of its faces together."]}}